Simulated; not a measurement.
{"formula": "SrB2S4", "space_group": "P2_1/c", "property": "point defect", "of": {"defect": "interstitial B"}, "method": {"name": "HSE06 supercell at one k-point, with the atoms held where r²SCAN left them after a search in PBEsol, and corrected for its size", "program": "VASP 6.6.1, with our DFT code for the band gap and the permittivities, and pydefect 0.10.1 for the correction", "known_error": "This sort of defect wasn't checked systematically, but donors' levels deeper than 0.1 eV were 0.3 eV from measured ones on average, and anion vacancies' 0.5 eV."}, "notes": ["VASP then ran HSE06 on six of the defect's structures and on the perfect cell, with the atoms held. Those are the states that were stable in r²SCAN or might become so, and the hybrid hasn't tested any other charge. The valence-band top is the perfect cell's highest level, moved by r²SCAN's step from its k-point to the true top, and the gap of 3.8 eV is HSE06's by our DFT code.", "Each charge's spin was chosen at a k-point that splits degenerate levels, and in PBEsol unless another came close there, so a higher one may be the true one. Only its likeliest places were calculated, so a lower one may have been missed. Only the nearest neighbours are listed, so longer bonds may be left out.", "The remaining notes are on the crystal's structure and ground state.", "The gap in r²SCAN is typically 20 to 30% too narrow, by our tests."], "caution": "Some of these results are doubtful; see the notes after them.", "values": {"host_band_gap_eV": 3.83, "stable_charges": null, "transition_levels": [{"charges": "+3/+1", "above_valence_band_eV": 0.71, "below_conduction_band_eV": 3.11}, {"charges": "+1/-1", "above_valence_band_eV": null, "below_conduction_band_eV": null}, {"charges": "-1/-2", "above_valence_band_eV": 3.63, "below_conduction_band_eV": 0.19}]}, "structure": {"cell": {"a": 6.512, "b": 14.204, "c": 6.12, "beta": 109.98}, "sites": [["Sr", "4e", 0.1889, 0.1032, 0.3043], ["B", "4e", 0.2709, 0.7278, 0.8202], ["B", "4e", 0.4657, 0.5839, 0.5689], ["S", "4e", 0.0857, 0.7389, 0.0062], ["S", "4e", 0.2673, 0.0075, 0.8563], ["S", "4e", 0.3708, 0.5998, 0.8301], ["S", "4e", 0.4724, 0.1957, 0.0609]], "relaxed_in": "r²SCAN", "starting_structure": "a measured one from the Crystallography Open Database"}, "ground_state": {"method": "r²SCAN", "program": "our DFT code", "energy_above_hull_meV_per_atom": 0, "magnetic_order": "none"}, "notes_on_the_results": {"notes": ["Charges from +3 to −3 were calculated, in a supercell of 84 atoms whose images lie 10.3 Å apart. There, at one mean-value k-point, away from Γ, VASP relaxed about 47 defect structures with PBEsol, and then, with r²SCAN, the best at each charge that the defect held. A relaxation stops, often at its first step in the second functional, once it is predicted to gain under 4 meV more in the first or 8 meV in the second, and that gain is counted. One that runs out of steps may have up to 50 meV left. The size correction (after Kumagai and Oba) uses a static permittivity of 8.4 to 10.9 by axis.", "As the Fermi level rises through the gap, the defect's charge seems to go from +3 to +1, then −1, then −2. (+3/+1) lies 0.71 eV above the valence-band top and 3.11 eV below the conduction-band bottom. It takes more than one electron at once (negative U), and there the charge +2 lies 0.62 eV higher. (+1/−1) isn't settled: at a charge of 0, the search for a trapped hole found only one that has at most a quarter of its orbital on any one atom, and whose depth this method can't give. Such a carrier can still be a small polaron that one atom shares with its neighbours. By r²SCAN or r²SCAN+rVV10, with the self-interaction taken out, most that we examined had over two thirds of their orbital on seven atoms. Whatever that state's energy, the charges +1 and −1 cross 1.48 eV above the valence-band top and 2.34 eV below the conduction-band bottom, so the acceptor level is at least that deep. The charge of +1 may not be stable at all, since the state at a charge of 0 may lie lower. (−1/−2) lies 3.63 eV above the valence-band top and 0.19 eV below the conduction-band bottom.", "At a charge of +3, it has 3 S at 1.82 to 1.89 Å. At a charge of +1, it has 1 B at 1.64 Å and 3 S at 1.86 to 1.99 Å. At a charge of −1, it has 2 B at 1.69 Å and 1 S at 1.76 Å, and one S atom has moved 1.1 Å away from it. At a charge of −2, with one unpaired electron and 51% of the atoms' spin on one B, it has 2 B at 1.67 Å and 1 S at 1.82 Å, and one S atom has moved 1.2 Å away from it.", "That near the conduction-band bottom, and at so high a charge, (−1/−2) may not lie in the gap at all, given the error of the correction for the cell's size.", "In the study in r²SCAN, the last electron at a charge of −2 is bound hardly more deeply, if at all, than one that traps itself in the perfect crystal, which gains 0.72 eV with its self-interaction avoided. So it may belong or pass to the host, and that charge may not be stable. HSE06 often makes so wide a gap too narrow, by a few tenths of an eV or, in the widest, by over 2 eV, so levels may lie further from one edge or both than is given, and one just inside the true gap may be missed.", "The search started with this B in the crystal's open spaces, in a bond, and sharing a site with an atom of each element, though the outermost charges may have begun only in the open spaces. Where that left a charge with several likely forms, r²SCAN relaxed each, and chose among them. A lower form that none of the starts leads to isn't ruled out."]}, "run_times": {"this_property": ["Our DFT code, r²SCAN single point (28 atoms, 20 k-points): 17 s on 4 vCPUs (AMD EPYC).", "Our DFT code, HSE06 single point with band energies (28 atoms, 12 k-points, bands at 1 k-point): 1.8 min on 16 vCPUs (AMD EPYC).", "Our DFT code, r²SCAN single point with band energies (28 atoms, 40 k-points, bands at 4 k-points): 12 s on 16 vCPUs (AMD EPYC).", "Our DFT code, r²SCAN DFPT Γ-point phonons, permittivity and Born charges with their ground state (28 atoms, 20 k-points, 80-point k-mesh for the density and further k-points of its own for the field's response): 2.5 min on 16 vCPUs (AMD EPYC).", "pydefect, finite-size charge corrections, 65 runs: 2 to 6 s each on 4 vCPUs, summing to 3.8 min.", "Its runs, timed or not, include those on the perfect crystal, and the semilocal search for the defect's structures."]}}